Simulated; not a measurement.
{"formula": "HfPd2Bi", "space_group": "P4/mmm", "property": "plasma frequency and Fermi velocity", "method": {"name": "r²SCAN", "program": "The DFT code and BoltzTraP2 26.3.1", "known_error": "In our tests on 28 metals, its plasma frequencies missed the measured ones by 13% in the median and were mostly too high, most of all in the magnets Fe and FeSn, at 1.7 and 2.6 times the measured."}, "notes": ["BoltzTraP2 interpolated the bands from 252 irreducible k-points. The sums over the Fermi surface are at 300 K, without spin–orbit coupling. The plasma frequency is Drude's, unscreened. All electrons are taken to have one mean free path λ, which isn't calculated. Correlations that make electrons heavier are left out."], "values": {"plasma_frequency_eV": 5.11, "rms_fermi_velocity_1e5_m_per_s": 7.51, "resistivity_times_mean_free_path_1e-16_ohm_m2": 15.7, "lowest_plasma_frequency_eV": 3.65, "highest_plasma_frequency_eV": 5.7, "resistivity_times_mean_free_path_along_best_axis_1e-16_ohm_m2": 13.7, "resistivity_times_mean_free_path_along_worst_axis_1e-16_ohm_m2": 22.2}, "structure": {"cell": {"a": 3.517, "c": 6.342}, "sites": [["Hf", "1a", 0, 0, 0], ["Pd", "2h", 0.5, 0.5, 0.2139], ["Bi", "1b", 0, 0, 0.5]], "relaxed_in": "r²SCAN", "starting_structure": "a calculated one from the Alexandria database"}, "ground_state": {"method": "r²SCAN", "program": "dft", "energy_above_hull_meV_per_atom": 76, "magnetic_order": "none"}, "notes_on_the_results": {"notes": ["The plasma frequency is 5.70 eV in the ab plane and 3.65 along c, with a root mean square of 5.11. On their own k-mesh, these sums have 0.35 states per eV and atom at the Fermi level.", "The resistivity times λ is 13.7 × 10⁻¹⁶ Ω m² in the ab plane and 22.2 along c, with a harmonic mean of 15.7."]}, "run_times": {"this_property": ["r²SCAN single point with band energies, 3 runs (4 atoms, 576 k-points): from 13 s (bands at 105 k-points) to 18 s (bands at 320 k-points) on 4 vCPUs (AMD EPYC), summing to 46 s.", "BoltzTraP2, band interpolation and Boltzmann transport, 2 runs (4 atoms, 4 bands): 7 s (105 irreducible k-points) and 9 s (252 irreducible k-points) on 4 vCPUs (Intel Xeon).", "Together these used 4.1 vCPU-minutes."]}}